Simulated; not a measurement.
{"formula": "Ti3SnO7", "space_group": "P2_1/m", "property": "spin–orbit splittings at the band edges", "method": {"name": "r²SCAN with spin–orbit coupling", "program": "dft", "known_error": "In our tests on 11 semiconductors with no atom heavier than tellurium, r²SCAN's split-off energies were typically 5% under the measured ones (in Carrier and Wei, arXiv:cond-mat/0403409), while its gaps are usually too narrow, and its spin splittings have had only one test against measurement (Sakano et al., arXiv:1205.3005)."}, "notes": ["The bands, and so the gap, were made self-consistent with spin–orbit coupling, with no atom moved.", "The crystal has an inversion, which with time reversal keeps every level twofold, so no band's spins are split.", "Coordinates of k are in the reciprocal axes of the conventional cell.", "The remaining notes are on the crystal's structure and ground state.", "The gap in r²SCAN is typically 20 to 30% too narrow, by our tests."], "structure": {"cell": {"a": 6.561, "b": 3.779, "c": 10.748, "beta": 97.94}, "sites": [["Ti", "2e", 0.0485, 0.25, 0.3951], ["Ti", "2e", 0.1942, 0.25, 0.0649], ["Ti", "2e", 0.7497, 0.25, 0.156], ["Sn", "2e", 0.5007, 0.25, 0.6385], ["O", "2e", 0.0688, 0.25, 0.2169], ["O", "2e", 0.2397, 0.25, 0.8818], ["O", "2e", 0.3422, 0.25, 0.4505], ["O", "2e", 0.458, 0.25, 0.1235], ["O", "2e", 0.7484, 0.25, 0.3271], ["O", "2e", 0.8567, 0.25, 0.9806], ["O", "2e", 0.9684, 0.25, 0.5727]], "relaxed_in": "r²SCAN", "starting_structure": "a guess, made by putting other elements into another crystal's structure, and relaxing or resizing it with learned potentials"}, "values": {"r²SCAN_gap_without_the_coupling_eV": 1.67, "r²SCAN_gap_with_the_coupling_eV": 1.67, "valence_top_at": "near k = (0.5, 0.46, −0.5)", "conduction_bottom_at": "Γ", "valence_spin_splitting_meV": 0, "valence_spin_splitting_coefficient_α_eV_Å": 0, "conduction_spin_splitting_meV": 0, "conduction_spin_splitting_coefficient_α_eV_Å": 0}, "ground_state": {"method": "r²SCAN", "program": "dft", "energy_above_hull_meV_per_atom": 36, "magnetic_order": "none"}, "notes_on_the_results": {"notes": ["Without the coupling, neither edge is a threefold level that lies clear of the other bands, so no split-off energy is given."]}, "run_times": {"this_property": ["r²SCAN+SOC single point with band energies (22 atoms, 36 k-points, with a search for the band edges over many further k-points): 20 s on 16 vCPUs (AMD EPYC)."]}}